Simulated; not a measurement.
{"formula": "Sn4SbTeSe2", "space_group": "P2/m", "property": "Mössbauer parameters", "of": {"nucleus": "119Sn"}, "method": {"name": "r²SCAN+rVV10", "program": "dft", "known_error": "In our tests its isomer shifts missed 27 measured ones by 0.12 mm/s on average, and its splittings were typically a quarter off, and too large for tin(II)."}, "notes": ["The parameters are for atoms at rest. Velocities are for the γ ray of 23.87 keV. The splitting has the sign of eQVzz, for the excited level's tabulated quadrupole moment Q of −132 mb (Stone, IAEA, INDC(NDS)-0833, 2021). A site's number counts its element's sites in the structure's order.", "The isomer shift is against CaSnO₃ or SnO₂, from the density at the nucleus by a straight line that is fitted to the measured shifts of 27 sites. How well it ranks similar crystals hasn't been tested.", "Spin–orbit coupling is left out, which can move the gradients at and beside Sn, Sb and Te. In our tests it moved some heavy elements' by next to nothing, and Bi's in Bi₂Se₃ by over half."], "structure": {"cell": {"a": 7.404, "b": 4.307, "c": 7.491, "beta": 109.57}, "sites": [["Sn", "2m", 0.2626, 0, 0.7595], ["Sn", "2n", 0.2561, 0.5, 0.2458], ["Sb", "1a", 0, 0, 0], ["Te", "1f", 0, 0.5, 0.5], ["Se", "1e", 0.5, 0.5, 0], ["Se", "1g", 0.5, 0, 0.5]], "relaxed_in": "r²SCAN+rVV10", "starting_structure": "a calculated one from the Alexandria database"}, "values": {"sites": {"Sn1": {"isomer_shift_mm_per_s": 3.34, "quadrupole_splitting_mm_per_s": 0.59, "Vzz_1e21_V_per_m2": -7.1, "asymmetry": 0.03, "Vzz_axis": "along its bonds to Sb and Se"}, "Sn2": {"isomer_shift_mm_per_s": 3.15, "quadrupole_splitting_mm_per_s": -0.56, "Vzz_1e21_V_per_m2": 6.76, "asymmetry": 0.21, "Vzz_axis": "along its bonds to Se and Te"}}, "mean_isomer_shift_mm_per_s": 3.24}, "ground_state": {"method": "r²SCAN+rVV10", "program": "dft", "energy_above_hull_meV_per_atom": 62, "magnetic_order": "none"}, "notes_on_the_results": {"notes": ["By Löwdin's projections, Sn1's valence shell holds 1.81 s and 1.94 p electrons, of which the p orbital along the axis of Vzz holds 0.69 electrons, and the two across it 0.63 each on average; Sn2's valence shell holds 1.77 s and 2.00 p electrons, of which the p orbital along the axis of Vzz holds 0.62 electrons, and the two across it 0.69 each on average. These counts move charge from anions to cations, so they compare only between sites with like neighbours, and to about 0.03 electron. In our tests an imbalance of under 0.2 electron followed the gradient poorly. In a few test crystals an s electron was worth about +3.6 mm/s of shift, and a p electron −0.4."]}, "run_times": {"this_property": ["r²SCAN+rVV10 single point with electric field gradients, 2 runs (8 atoms): 23 s (864 k-points) and 38 s (1,760 k-points) on 16 vCPUs (AMD EPYC).", "r²SCAN+rVV10 single point (8 atoms, 384 k-points): 18 s on 16 vCPUs (AMD EPYC).", "Together these used 21 vCPU-minutes."]}}